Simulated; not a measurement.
{"formula": "Y2Se", "space_group": "Cmcm", "property": "Bader charges", "method": {"name": "r²SCAN+rVV10, with Bader's analysis of the density", "program": "our DFT code", "known_error": "In our tests on over 100 crystals, our DFT code's and VASP's mean charges of an element differed by 0.01 e in the median, and by about 0.3 e at most, in perchlorates, where our DFT code's match a calculation with all the electrons."}, "notes": ["Sites are numbered by element in the order of the structure's list, and are given only where an element's atoms differ by 0.05 e or more.", "A Bader charge is not an oxidation state: in a salt it's usually smaller, and in an alloy it also counts how the atoms share the space.", "Our own script averages the atoms' charges, and gives any maximum of the density on a bond between two like atoms of a non-metal or metalloid to those atoms.", "Electrons between the atoms, as in an electride, count as an atom's unless the density has a maximum there."], "structure": {"cell": {"a": 3.864, "b": 14.848, "c": 5.774}, "sites": [["Y", "4c", 0, 0.0543, 0.25], ["Y", "4c", 0, 0.3394, 0.25], ["Se", "4c", 0, 0.6957, 0.25]], "relaxed_in": "r²SCAN+rVV10", "starting_structure": "a calculated one from the Alexandria database"}, "values": {"mean_charges_e": {"Y": 0.79, "Se": -1.57}, "charges_of_unlike_sites_e": {"Y1": 0.22, "Y2": 1.35}, "mean_basin_volumes_Å3": {"Y": 26.2, "Se": 30.5}}, "ground_state": {"method": "r²SCAN+rVV10", "program": "our DFT code", "energy_above_hull_meV_per_atom": 13, "magnetic_order": "none"}, "run_times": {"this_property": ["Our DFT code, r²SCAN+rVV10 single point with Bader charges (6 atoms, 560 k-points): 28 s on 4 vCPUs (AMD EPYC)."]}}